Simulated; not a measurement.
{"formula": "Rh3Bi2Te2", "space_group": "P2_1/c", "property": "orbital make-up of the electronic states", "method": {"name": "r²SCAN, with Löwdin's projections of the states", "program": "our DFT code", "known_error": "In our tests on 61 crystals, our DFT code and VASP agreed within 0.05 eV on a centre and 1 point on a share nine times in ten, but another choice of orbitals often changes a share by 10 to 60% of itself, and typically moves a centre by 0.1 eV, or by 0.3 for an early metal's d and 0.7 for a metal's p."}, "notes": ["Our DFT code projects the states on free atoms' orbitals, made orthogonal by Löwdin's method, and our own script averages over energy, so counts and shares are approximate.", "A shell's centre is the mean energy of the middle 80% of its filled states, over all its element's atoms, and its marks are the means around their 10% and 90% points. Its count includes its share of the bonds, so a formally empty shell has one too.", "Energies are from the Fermi level, and states are counted down to −12 eV, or −17 for Bi 6s, Bi 6p, Te 5s and Te 5p. A shell may have gaps between its marks, so its centre is a mean and needn't be a level. Weight in a distant band can pull a mark far out, and the centre too.", "Densities of states are of both spins, and are converged to about 5%, except beside narrow peaks and in dips. Those at the Fermi level are averaged over about 0.1 eV, so beside a steep edge they take in its tail.", "The rest of the states lies in shells that aren't named, such as most elements' outer s, or in no orbital, as between the atoms. Most metals' empty p shells aren't projected on, so their neighbours' counts and shares take in part of that weight.", "These states are calculated without spin–orbit coupling, which would split Bi 6p and Te 5p."], "structure": {"cell": {"a": 6.841, "b": 6.982, "c": 7.013, "beta": 107.91}, "sites": [["Rh", "2a", 0, 0, 0], ["Rh", "4e", 0.2709, 0.0197, 0.7471], ["Bi", "4e", 0.132, 0.6577, 0.8808], ["Te", "4e", 0.3658, 0.1577, 0.1164]], "relaxed_in": "r²SCAN", "starting_structure": "a calculated one from the Alexandria database"}, "values": {"filled_shells": {"Rh 4d": {"electrons_per_atom": 8.4, "centre_eV": -2.63, "lower_mark_eV": -4.8, "upper_mark_eV": -1.0}, "Bi 6s": {"electrons_per_atom": 1.8, "centre_eV": -11.26, "lower_mark_eV": -12.2, "upper_mark_eV": -7.0}, "Bi 6p": {"electrons_per_atom": 3.0, "centre_eV": -3.31, "lower_mark_eV": -5.8, "upper_mark_eV": -0.8}, "Te 5s": {"electrons_per_atom": 1.8, "centre_eV": -12.16, "lower_mark_eV": -13.0, "upper_mark_eV": -8.0}, "Te 5p": {"electrons_per_atom": 4.0, "centre_eV": -4.04, "lower_mark_eV": -5.8, "upper_mark_eV": -1.0}}, "states_at_the_fermi_level_per_eV_per_atom": 0.76, "mean_states_per_eV_per_atom_in_ranges_from_the_fermi_level": {"−1.5 to 0 eV": 0.67, "−0.3 to 0 eV": 0.67, "0 to 0.3 eV": 0.56, "0 to 1.5 eV": 0.5}, "shares_at_the_fermi_level_percent": {"Rh 4d": 52, "Te 5p": 21, "Bi 6p": 18, "Bi 6s": 3, "Te 5s": 2, "the rest": 4}, "states_at_the_fermi_level_per_eV_per_atom_of_its_element": {"Rh 4d": 0.93, "Bi 6s": 0.076, "Bi 6p": 0.48, "Te 5s": 0.064, "Te 5p": 0.56}}, "ground_state": {"method": "r²SCAN", "program": "our DFT code", "energy_above_hull_meV_per_atom": 64, "magnetic_order": "none"}, "notes_on_the_results": {"notes": ["Within 1.5 eV of the Fermi level the density of states, per eV and atom and averaged over about 0.1 eV, is highest (0.92) at the lower end of that range. Within 1.5 eV of the Fermi level it is lowest (0.36) at +1.45 eV."]}, "run_times": {"this_property": ["Our DFT code, r²SCAN single point with density of states (14 atoms, 180 k-points, 10×10×10 k-mesh for the density of states): 2.4 min on 16 vCPUs (Intel Xeon)."]}}